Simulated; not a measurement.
{"formula": "CsNaTiS3", "space_group": "C2/c", "property": "relaxed structure and formation energy", "method": {"name": "r²SCAN+rVV10", "program": "dft"}, "notes": ["The hull is built from a list of measured and predicted phases of these elements, in the same method. Most of those were relaxed by a learned potential and then loosely by DFT, which in a few left the potential's cell as it was.", "In our tests the cohesive energies of 22 transition metals missed by 0.4 eV per atom on average, and a compound carries its elements' errors in proportion.", "A label such as S1 counts that element's sites, in the structure's order.", "The gap in r²SCAN+rVV10 is typically 20 to 30% too narrow, by our tests."], "structure": {"cell": {"a": 7.133, "b": 13.067, "c": 6.745, "beta": 95.74}, "sites": [["Cs", "4e", 0, 0.2389, 0.25], ["Na", "4e", 0, 0.9273, 0.25], ["Ti", "4e", 0, 0.5509, 0.25], ["S", "4e", 0, 0.7187, 0.25], ["S", "8f", 0.2218, 0.479, 0.4977]], "relaxed_in": "r²SCAN+rVV10", "before_relaxation": {"source": "a calculated one, made by putting other elements into a structure from the Materials Project or the Crystallography Open Database and relaxing it with the learned potential PET-OMat", "space_group": "C2/c", "cell": {"a": 7.241, "b": 13.395, "c": 6.812, "beta": 92.94}, "sites": [["Cs", "4e", 0, 0.2428, 0.25], ["Na", "4e", 0, 0.926, 0.25], ["Ti", "4e", 0, 0.5512, 0.25], ["S", "4e", 0, 0.7163, 0.25], ["S", "8f", 0.22, 0.4901, 0.4998]]}}, "values": {"formation_energy_eV_per_atom": -1.584, "energy_above_hull_meV_per_atom": 4, "cohesive_energy_eV_per_atom": 4.26, "band_gap_eV": 1.59, "gap_is_direct": true, "least_direct_gap_eV": 1.59, "density_g_per_cm3": 3.18, "volume_Å3_per_atom": 26.07, "magnetic_order": "none", "dimensions_of_bonding": 3, "is_polar": false, "nearest_neighbours_Å": {"Ti–S": 2.19, "Na–S": 2.73, "Cs–S": 3.42}, "neighbours": {"Cs": "8 S at 3.42 to 3.82 Å [distorted CsS₈ cube; 4 more S at 4.35 to 4.42 Å]", "Na": "5 S (1 at 2.73, 2 at 2.77 and 2 at 2.80 Å)", "Ti": "5 S (1 at 2.19, 2 at 2.38 and 2 at 2.47 Å)", "S1": "1 Ti at 2.19 Å, 1 Na at 2.73 Å and 4 Cs (2 at 3.42 and 2 at 3.58 Å)", "S2": "2 Ti at 2.38 and 2.47 Å (97° apart), 2 Na at 2.77 and 2.80 Å and 2 Cs at 3.78 and 3.82 Å"}, "shortest_distances_of_other_pairs_Å": {"Ti–Ti": 3.63, "Na–Na": 3.87, "Na–Ti": 3.91}, "lowest_mixture_of_other_formulas": [{"formula": "Cs2TiS3", "space_group": "Cmcm", "share_of_atoms": 0.5, "formation_energy_eV_per_atom": -1.66, "structure_is_from": "the Materials Project"}, {"formula": "Na2TiS3", "space_group": "C2/m", "share_of_atoms": 0.5, "formation_energy_eV_per_atom": -1.516, "structure_is_by_analogy": true}], "energy_above_that_mixture_meV_per_atom": 4}, "notes_on_the_results": {"notes": ["DFT reaches this structure both by itself and after a learned potential has taken the relaxation's first steps. No distortion of lower symmetry was looked for, except any that an order of spins or orbitals brings, so the crystal may be unstable against one.", "Through its 5 S, Na shares edges with 2 Na and 2 Ti, and corners with 5 Ti. Through its 5 S, Ti shares edges with 2 Na and 2 Ti, and corners with 5 Na. That count leaves out Cs.", "The formation energy is relative to bcc Cs, bcc Na, ω-Ti (lower in r²SCAN+rVV10 than its usual form) and orthorhombic S₈.", "Another structure of this formula, one built by analogy with a form of CsNaTiO₃, in space group Cmcm, lies 1 meV per atom above the crystal, which counts as a tie, and has nearly the same volume.", "No moments survive from a start with parallel spins.", "The band gap is direct, at Γ."], "on_the_method": {"known_error": "On compounds with a large volume per atom in our tests, it missed measured formation enthalpies by 0.06 eV per atom and volumes by 1.7% on average. Its competing phases and elements may have used any of our builds. Put on one zero, their energies agreed within 0.13 meV per atom in nine of ten, but about one magnetic run in fifty ended in another state."}}, "run_times": {"relaxation_and_ground_state": ["The learned potential PET-MAD, first guess at the structure, which DFT may not use (12 atoms): 18 s on 4 vCPUs (Intel Xeon).", "r²SCAN+rVV10 single point, 2 runs (12 atoms, 32 k-points, spin-polarised): 14 to 20 s each on 4 vCPUs (Intel Xeon).", "r²SCAN+rVV10 single point (12 atoms, 128 k-points): 5 s on 16 vCPUs (AMD EPYC).", "r²SCAN+rVV10 relaxation (12 atoms, 32 k-points, 7 steps): 6 s on 16 vCPUs (AMD EPYC).", "r²SCAN+rVV10 relaxation (12 atoms, 16 k-points, 5 steps): 8 s on 4 vCPUs (AMD EPYC).", "r²SCAN+rVV10 single point with band energies (12 atoms, 32 k-points, bands at 78 k-points): 7 s on 16 vCPUs (AMD EPYC).", "r²SCAN+rVV10 single point with band energies, 3 runs (12 atoms, 32 k-points): from 7 s (bands at 8 k-points) to 14 s (bands at 26 k-points) on 4 vCPUs, summing to 28 s.", "Together these used 11 vCPU-minutes."]}}